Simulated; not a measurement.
{"formula": "V2O3F", "space_group": "Amm2", "property": "a calculation that gave no result", "of": {"calculation": "magnetocrystalline anisotropy", "settings": {"functional": "r2SCAN", "self-consistent": false}}, "method": {"name": "magnetocrystalline anisotropy, for the crystal as relaxed in r²SCAN+U (U = 1 eV on V)", "program": "dft"}, "notes": ["The remaining notes are on the crystal's structure and ground state.", "In our tests on oxides, the gap in r²SCAN with a U missed measured ones by 0.5 eV on average, and was about as often too wide as too narrow.", "r²SCAN+U can choose the wrong magnetic order, or give one to a crystal that really has none."], "structure": {"cell": {"a": 8.885, "b": 6.28, "c": 6.844}, "sites": [["V", "2a", 0, 0, 0], ["V", "2b", 0.5, 0, 0.4529], ["V", "4c", 0.1671, 0, 0.4469], ["V", "4c", 0.3329, 0, 0.898], ["O", "2a", 0, 0, 0.2524], ["O", "4c", 0.334, 0, 0.6435], ["O", "4e", 0.5, 0.1937, 0.9438], ["O", "8f", 0.1663, 0.1934, 0.9483], ["F", "2a", 0, 0, 0.6419], ["F", "4c", 0.3325, 0, 0.2513]], "relaxed_in": "r²SCAN+U (U = 1 eV on V)", "starting_structure": "a calculated one from the Materials Project"}, "ground_state": {"method": "r²SCAN+U", "program": "dft", "energy_above_hull_meV_per_atom": 2, "magnetic_order": "ferromagnetic"}, "notes_on_the_results": {"notes": ["The anisotropy is not settled, since the spins' response to spin–orbit coupling comes out unstable. An unstable response may be the method's fault, or the calculated collinear order may be no minimum."]}, "run_times": {"this_calculation": ["r²SCAN single point with force-theorem magnetic anisotropy, stopped by an error, 3 runs (18 atoms, 108 k-points, spin-polarised): 44 to 82 s each on 16 vCPUs (AMD EPYC), summing to 3.1 min."]}}